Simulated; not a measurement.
{"formula": "Mg2Ga2Se2S3", "space_group": "P-3m1", "property": "Seebeck coefficient against doping and temperature", "of": {"carriers": "electrons"}, "method": {"name": "Boltzmann equation at a constant relaxation time, on HSE06's bands with spin–orbit coupling, as our own script fitted them to its levels and r²SCAN's", "program": "The DFT code and BoltzTraP2 26.3.1", "known_error": "In our only tests with gaps over 1 eV in r²SCAN, on three oxides and TiCoSb, whose gaps reach 2.2 eV, it fell short of all 14 measured coefficients, typically by a third. Our checks add no k-points between the lines that a note describes, so a value can occasionally be off by several times what they show, above all where many bands cross near an edge, as in a supercell."}, "notes": ["Each mass is that of one parabolic band with as many electrons and the same conductivity or Seebeck coefficient.", "The values without an axis are for grains of all orientations side by side.", "While one sign of carrier conducts, the coefficient depends on how the relaxation time changes with energy, and not on its length. The second set of values has scattering in proportion to the density of states, which in doped crystals missed measurements by more, nearly always falling short, and sometimes had the wrong sign.", "Doping only moves the Fermi level in the static crystal's bands, which is crude at 10²¹ per cm³. Phonon drag and polarons are left out, and whether the crystal can be so doped or so heated isn't calculated.", "The remaining notes are on the crystal's structure and ground state.", "The gap in r²SCAN+rVV10 is typically 20 to 30% too narrow, by our tests."], "caution": "Some of these results are doubtful; see the notes after them.", "values": {"net_doping_per_cm3": [1e+18, 1e+19, 1e+20, 1e+21], "seebeck_coefficient_microvolt_per_K": {"300 K": [-291, -122, -49, null], "600 K": [-394, -209, -107, null], "900 K": [-480, -292, -163, null]}, "seebeck_coefficient_with_scattering_by_density_of_states_microvolt_per_K": {"300 K": [-241, -78, 21, null], "600 K": [-326, -141, -4, null], "900 K": [-384, -192, -36, null]}, "seebeck_coefficient_by_axis_microvolt_per_K": {"a": {"300 K": [-293, -124, -49, null], "600 K": [-398, -214, -108, null], "900 K": [-486, -298, -166, null]}, "c": {"300 K": [-279, -104, -59, null], "600 K": [-360, -172, -93, null], "900 K": [-432, -243, -124, null]}}, "conductivity_over_relaxation_time_1e18_per_ohm_m_s": {"300 K": [0.15, 1.4, 11, null], "600 K": [0.13, 1.3, 9.9, null], "900 K": [0.12, 1.1, 9.2, null]}, "conductivity_over_relaxation_time_by_axis_1e18_per_ohm_m_s": {"a": {"300 K": [0.19, 1.8, 15, null], "600 K": [0.17, 1.7, 14, null], "900 K": [0.16, 1.5, 13, null]}, "c": {"300 K": [0.065, 0.57, 2.0, null], "600 K": [0.05, 0.45, 2.2, null], "900 K": [0.036, 0.33, 2.0, null]}}, "fermi_level_above_the_conduction_band_bottom_eV": {"300 K": [-0.02, 0.07, 0.3, null], "600 K": [-0.1, 0.04, 0.26, null], "900 K": [-0.21, -0.03, 0.22, null]}, "conductivity_mass_in_electron_masses": {"300 K": [0.19, 0.2, 0.27, null], "600 K": [0.21, 0.22, 0.28, null], "900 K": [0.24, 0.25, 0.31, null]}, "seebeck_mass_in_electron_masses": {"300 K": [0.2, 0.21, 0.36, null], "600 K": [0.23, 0.24, 0.42, null], "900 K": [0.3, 0.32, 0.49, null]}, "highest_power_factor_over_relaxation_time_1e10_W_per_m_K2_s": {"300 K": 7.0, "600 K": 22, "900 K": 43}, "doping_at_that_power_factor_per_cm3": {"300 K": 4e+20, "600 K": 5e+20, "900 K": 7e+20}, "seebeck_coefficient_at_that_power_factor_microvolt_per_K": {"300 K": -48, "600 K": -80, "900 K": -97}, "with_a_coefficient_of_at_least_100_microvolt_per_K": {"highest_power_factor_over_relaxation_time_1e10_W_per_m_K2_s": {"300 K": 2.1, "600 K": 18, "900 K": 43}, "doping_at_that_power_factor_per_cm3": {"300 K": 9e+18, "600 K": 2e+20, "900 K": 6e+20}, "seebeck_coefficient_at_that_power_factor_microvolt_per_K": {"300 K": -126, "600 K": -100, "900 K": -100}}, "gap_of_these_bands_eV": 2.48}, "structure": {"cell": {"a": 3.777, "c": 15.534}, "sites": [["Mg", "2d", "1/3", "2/3", 0.0964], ["Ga", "2d", "1/3", "2/3", 0.6789], ["Se", "2d", "1/3", "2/3", 0.3934], ["S", "1a", 0, 0, 0], ["S", "2d", "1/3", "2/3", 0.8193]], "relaxed_in": "r²SCAN+rVV10", "starting_structure": "a calculated one, made by putting other elements into a structure from the Materials Project or the Crystallography Open Database and relaxing it with the learned potential PET-OMat"}, "ground_state": {"method": "r²SCAN+rVV10", "program": "dft", "energy_above_hull_meV_per_atom": 2, "magnetic_order": "none"}, "notes_on_the_results": {"notes": ["The bands are r²SCAN's, corrected by a fit to HSE06's own levels at 37 k-points. Near the edges the fit misses a point that is left out of it by about 1 meV, on average.", "The bands have a gap of 2.48 eV, against a gap of 1.98 eV in r²SCAN with spin–orbit coupling.", "The sums count the calculated bands' states within 1.2 eV of the band edges, with BoltzTraP2's limit on the Fermi function's argument (fd._FD_XMAX) set to 60. For the second set, our script finds the mean squared velocity at each energy in bins of 0.005 meV, on up to eight randomly shifted k-meshes.", "BoltzTraP2 interpolated the bands from 956 k-points that symmetry leaves distinct, and misses further points near the edges by about 1 meV. The crystal's lattice planes lie up to 15.5 Å apart, so each k-point near a band edge was put on a line of 16 across the zone, at right angles to those planes. As a check, the sums were repeated with lines of half as many, and with a Fourier series that is smoother from one line to the next, each time with other random shifts. That changes the given tables of Seebeck coefficients and conductivities by 1% or less, with a coefficient's size taken as at least 86 μV/K and at most 500.", "A null Seebeck coefficient at one doping is where the Fermi level would lie over 0.5 eV beyond the gap, which wasn't calculated.", "The highest power factor is sought among the dopings of 10¹⁷ to 10²¹ per cm³ that give the coefficient the carriers' own sign, and leave the Fermi level within 0.5 eV of the gap. At 300, 600 and 900 K its coefficient is under 100 μV/K in size, so the carriers' own conduction of heat would leave a poor thermoelectric."]}, "run_times": {"this_property": ["r²SCAN single point, 2 runs (9 atoms): 5 s (72 k-points) and 9 s (225 k-points) on 4 vCPUs (Intel Xeon 6975P-C).", "r²SCAN single point with band energies, 2 runs (9 atoms, 72 k-points): 4 s (bands at 3 k-points) and 7 s (bands at 38 k-points) on 4 vCPUs (Intel Xeon 6975P-C).", "r²SCAN+SOC single point with band energies, 4 runs (9 atoms, 72 k-points): from 8 s (bands at 27 k-points) to 21 s (bands at 96 k-points) on 16 vCPUs (AMD EPYC), summing to 49 s.", "r²SCAN+SOC single point with band energies, 2 runs (9 atoms, 72 k-points): 16 s (bands at 3 k-points) and 17 s (bands at 7 k-points) on 4 vCPUs (AMD EPYC).", "Gaussian-process model of a hybrid's correction to the bands, 3 runs: 1 to 2 s each on 4 vCPUs (AMD EPYC), summing to 5 s.", "HSE06+SOC single point with band energies, 2 runs (9 atoms, 36 k-points, light settings): 93 s (bands at 12 k-points) and 1.9 min (bands at 18 k-points) on 16 vCPUs (AMD EPYC).", "r²SCAN+SOC single point with band energies, 6 runs (9 atoms, 72 k-points): from 35 s to 53 s (both of those: bands at 141 k-points) on 16 vCPUs (Intel Xeon), summing to 4.4 min.", "BoltzTraP2, band interpolation and Boltzmann transport, 3 runs (9 atoms, 11 bands): from 34 s to 59 s (both of those: 956 irreducible k-points) on 4 vCPUs (AMD EPYC), summing to 2.4 min.", "Together these used 2.6 vCPU-hours."]}}